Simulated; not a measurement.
{"material": "Pd₅Al with Ni on 10 of 20 Pd sites", "family": "alloyed compounds of solder joints and wire bonds", "design": {"compound": "Pd5Al", "pad_additive": "Ni", "pad_percent": 50, "solder_additive": "none", "solder_percent": 40}, "formula": "Pd5Ni5Al2", "started_from": "a structure of the plain compound from a list of calculated crystals, which a learned potential may have relaxed", "space_group_of_that_start": "Pnma", "method": "r²SCAN, at 0 K, with the cell and atoms relaxed and without spin–orbit coupling", "check_against_measurements": {"summary": "For plain compounds the change of volume passed its check against diffraction, where differences between two missed by 1.6 percentage points (root mean square, 106 crystals), or 2.1 for those of Fe and Co (19). So did an additive's effect on it in alloys without Fe or Co, missing by 0.8 in 10 series. The heat was compared with calorimetry on 52 crystals, and on 11 additions, whose effects it missed by 3.7 kJ for each mole of atoms, against a bar of 2.5, and the energy above rivals is unchecked.", "properties": {"change of volume": {"bar": "missed, with an error in an additive's effect of 1.01 percentage points in alloys with Fe or Co, the only ones that missed, against a bar of 1 and 1.7 for predicting no change", "least_change_taken_as_resolved": "2.2 percentage points"}, "heat of reaction": {"bar": "missed, with an error in a change of 11 kJ for each mole of atoms, against a bar of 8 and 27 for predicting no change", "least_change_taken_as_resolved": "11.1 kJ/mol of atoms"}}}, "warnings": "The compound is in the lowest of the ordered structures that were tried, which isn't always the one that is known, and it may form only when hot or under pressure. Most measured compounds of Cu, Ni, Fe and Co give out more heat than is calculated, so a positive heat needn't mean that one doesn't form. The rivals are the elements and a list of binary compounds, calculated in the same way, with no solid solutions or ternary compounds. Phonons aren't tested.", "volume_change_on_forming_from_the_solid_elements_percent": -2.98, "heat_of_formation_kJ_per_mole_of_atoms": -30.14, "energy_above_its_rivals_kJ_per_mole_of_atoms": 11.18, "rivals_lowest_mixture_by_shares_of_the_atoms": {"Ni": 0.417, "Pd2Al": 0.417, "Pd5Al": 0.167}, "largest_move_of_an_atom_on_relaxing_angstrom": 0.31, "largest_strain_of_the_cells_shape_percent": 1.1, "passes_the_test_of_stability": false, "test_of_stability": "On relaxing, no atom moves by over 0.6 Å and the cell's shape strains by at most 12%. The crystal also lies at most 5 kJ for each mole of atoms above its rivals, or, if the compound without additives already lies above its own rivals, at most 5 kJ more than that.", "volume_cubic_angstrom_per_atom": 12.858, "density_g_per_cm3": 9.466, "structure_before_relaxing": {"cell_angstrom": [[7.766, 0.0, 0.0], [0.0, 3.8249, 0.0], [0.0, 0.0, 10.3264]], "symbols": ["Al", "Al", "Al", "Al", "Pd", "Ni", "Ni", "Pd", "Ni", "Ni", "Pd", "Ni", "Pd", "Ni", "Ni", "Pd", "Pd", "Pd", "Ni", "Pd", "Pd", "Ni", "Pd", "Ni"], "fractional_positions": [[0.11569, 0.0, 0.91873], [0.61569, 0.5, 0.58127], [0.88431, 0.5, 0.08127], [0.38431, 0.0, 0.41873], [0.21777, 0.5, 0.04187], [0.71477, 0.0, 0.20441], [0.54413, 0.5, 0.33704], [0.45587, 0.0, 0.66296], [0.95587, 0.5, 0.83704], [0.28523, 0.5, 0.79559], [0.71777, 0.0, 0.45813], [0.57089, 0.5, 0.07027], [0.92911, 0.5, 0.57027], [0.78523, 0.0, 0.70441], [0.38509, 0.0, 0.18333], [0.07089, 0.0, 0.42973], [0.28223, 0.5, 0.54187], [0.78223, 0.0, 0.95813], [0.21477, 0.5, 0.29559], [0.04413, 0.0, 0.16296], [0.61491, 0.5, 0.81667], [0.42911, 0.0, 0.92973], [0.88509, 0.5, 0.31667], [0.11491, 0.0, 0.68333]]}, "structure_after_relaxing": {"cell_angstrom": [[7.7649, -0.0, 0.0511], [-0.0, 3.8113, 0.0], [0.0674, 0.0, 10.4275]], "symbols": ["Al", "Al", "Al", "Al", "Pd", "Ni", "Ni", "Pd", "Ni", "Ni", "Pd", "Ni", "Pd", "Ni", "Ni", "Pd", "Pd", "Pd", "Ni", "Pd", "Pd", "Ni", "Pd", "Ni"], "fractional_positions": [[0.11299, 0.0, 0.91983], [0.59611, 0.5, 0.58022], [0.90219, 0.5, 0.07181], [0.39329, -0.0, 0.41575], [0.25394, 0.5, 0.04677], [0.71155, -0.0, 0.19685], [0.55045, 0.5, 0.3076], [0.43692, -0.0, 0.68299], [0.94728, 0.5, 0.82054], [0.26243, 0.5, 0.8015], [0.70958, -0.0, 0.44953], [0.58095, 0.5, 0.07745], [0.91569, 0.5, 0.57751], [0.77878, -0.0, 0.70568], [0.40986, -0.0, 0.18208], [0.07717, 0.0, 0.43072], [0.26779, 0.5, 0.54945], [0.7796, -0.0, 0.95352], [0.23864, 0.5, 0.29594], [0.06222, 0.0, 0.16866], [0.6015, 0.5, 0.82498], [0.43219, 0.0, 0.93968], [0.88745, 0.5, 0.3094], [0.09144, 0.0, 0.69153]]}, "additives_sites": "One ordered arrangement, the lowest that the learned potential PET-MAD found on relaxing candidates. It also gave the starting volume.", "moments_from_a_parallel_start_bohr_magnetons": [-0.02, -0.01, -0.02, -0.02, 0.09, 0.76, 0.53, 0.05, 0.43, 0.62, 0.03, 0.69, 0.12, 0.77, 0.64, 0.08, 0.04, 0.05, 0.64, 0.03, 0.12, 0.69, 0.08, 0.64], "unused_percentage": "Where the design's additive is \"none\", nothing is added, and the percentage beside it has no effect.", "run_times": ["search of arrangements with the learned potential PET-MAD (24 atoms): 166 s on 16 vCPUs (AMD EPYC).", "r²SCAN relaxation of the cell (24 atoms): 2,219 s on 16 vCPUs (AMD EPYC).", "r²SCAN relaxation of the cell (24 atoms): 717 s on 60 vCPUs (AMD EPYC)."]}